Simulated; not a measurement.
{"material": "amorphous Si₆₀C₂₇N₁₃ at 2.200 g/cm³", "nominal_atomic_percent": {"C": 27.0, "N": 13.0, "Si": 60.0}, "how_its_cells_were_made": "Learned potentials (NEPs) cooled 6 melts of about 100 atoms (starting temperature 3100 to 3400 K) at 7.4 to 120 K/ps, at the stated density. Of several coolings of each, the amorphous one of lowest energy was annealed by the learned potential PET-MAD. The amorphous ones were 1 from NEP89 and 5 from the NEP fitted to PBEsol. VASP, in r²SCAN+rVV10 without spin, then relaxed each glass's atoms at 0 K. Springs hindered gas molecules from forming while it was hot. The density is an input. So fast a quench leaves far more dangling bonds than a real film has, and the composition may really crystallise or unmix.", "remarks": ["Some of these results are doubtful; see the notes after them."], "cell": "Number 2 of 3. One cell's values scatter about the glass's.", "atoms_in_the_cell": {"C": 27, "N": 14, "Si": 61}, "structure": {"method": "A learned potential's quench, last relaxed in r²SCAN+rVV10 by our DFT code.", "cubic_cell_side_angstrom": 11.902, "positions_angstrom": {"C": [[9.02, 7.76, 9.32], [0.61, 4.69, 9.32], [6.02, 7.74, 10.37], [8.75, 0.16, 11.58], [11.06, 4.0, 2.62], [0.7, 5.95, 11.76], [4.8, 11.63, 9.34], [6.39, 1.65, 0.6], [3.83, 5.91, 11.31], [11.12, 3.25, 3.94], [5.1, 8.41, 9.62], [3.06, 6.09, 9.98], [7.45, 10.03, 9.34], [8.07, 8.54, 0.5], [1.83, 8.29, 1.18], [10.64, 3.68, 5.15], [7.84, 1.4, 8.99], [0.39, 7.79, 9.15], [9.69, 6.54, 4.3], [11.66, 6.69, 2.37], [4.48, 0.89, 9.58], [7.7, 2.37, 9.94], [3.27, 5.56, 0.62], [5.19, 2.19, 0.13], [1.79, 5.14, 0.73], [10.49, 5.83, 7.44], [11.05, 8.73, 11.7]], "N": [[5.96, 6.41, 1.25], [2.86, 8.65, 1.56], [9.83, 5.16, 10.54], [2.94, 3.91, 7.73], [8.77, 5.82, 1.43], [2.8, 3.18, 10.58], [7.85, 4.99, 8.44], [9.48, 11.42, 0.59], [5.28, 3.72, 9.2], [7.05, 5.01, 11.1], [11.86, 3.19, 11.76], [2.38, 2.27, 1.33], [9.05, 3.22, 0.46], [4.75, 3.74, 2.48]], "Si": [[5.43, 2.13, 6.03], [1.29, 7.21, 5.6], [10.07, 5.68, 2.6], [7.68, 8.54, 10.6], [10.66, 2.42, 6.59], [7.72, 4.33, 6.78], [9.72, 5.26, 5.73], [4.14, 2.33, 1.66], [11.34, 7.64, 3.94], [1.7, 3.61, 6.49], [11.64, 4.33, 7.74], [4.7, 4.02, 7.52], [9.15, 10.41, 6.35], [0.79, 11.12, 7.77], [11.87, 1.44, 3.91], [8.1, 7.65, 4.06], [5.14, 9.71, 6.44], [8.2, 8.88, 7.97], [8.73, 9.96, 4.11], [10.83, 10.92, 9.33], [11.69, 7.32, 7.41], [0.17, 7.46, 0.76], [0.79, 1.3, 6.21], [10.58, 0.55, 1.77], [0.29, 10.21, 11.24], [5.24, 11.82, 5.06], [1.85, 0.97, 2.43], [1.62, 9.3, 9.43], [5.02, 6.31, 6.52], [10.64, 2.85, 1.1], [6.24, 0.26, 1.83], [4.64, 5.51, 2.02], [7.55, 7.16, 1.65], [10.75, 9.75, 2.92], [1.73, 3.3, 0.11], [8.47, 11.58, 9.69], [4.3, 5.75, 4.39], [7.53, 1.94, 7.16], [5.72, 6.21, 11.42], [11.48, 4.66, 10.86], [8.97, 0.79, 5.8], [6.79, 7.91, 6.18], [5.21, 3.66, 4.18], [6.95, 4.07, 9.62], [7.43, 0.03, 3.94], [11.15, 9.61, 7.0], [9.62, 9.44, 0.85], [0.5, 11.09, 1.55], [1.19, 6.37, 10.03], [5.64, 10.08, 8.83], [4.45, 2.57, 10.35], [2.43, 4.34, 9.33], [3.37, 8.01, 6.74], [0.82, 5.12, 2.47], [2.01, 5.13, 4.63], [8.06, 1.93, 11.7], [9.26, 5.91, 8.97], [8.64, 4.86, 11.87], [3.44, 7.77, 9.12], [10.68, 8.49, 9.87], [4.12, 0.32, 2.97]]}}, "density": {"method": "It's an input.", "g_per_cm3": 2.2}, "pressure": {"method": "The static pressure at that density, in r²SCAN+rVV10 by our DFT code.", "known_error": "It was within 1.5 GPa of VASP's in 19 films. It depends on the quench, and isn't a prediction of a deposited film's stress.", "gpa": -6.1}, "thermal_conductivity": {"method": "Calculated by the harmonic theory of Allen and Feldman, in r²SCAN+rVV10 without spin, by our plane-wave PAW DFT code. That relaxed the cell's atoms again at its volume, to 0.003 eV/Å, and found its force constants by perturbation theory, at 500 eV and the k-point (¼, ¼, ¼). They were interpolated to 4×4×4 wavevectors. The long-ranged forces of the Born charges are left out in this cell, where the filled and empty levels at that k-point, which may be a defect's, lie within 0.5 eV, and the levels there are smeared by 0.05 eV. A mode's diffusivity sums its couplings to the others by the heat flux, and we gave that sum's delta function a Gaussian's standard deviation of 1.3 meV, which is four spacings of the lower half of the modes. The modes have Bose–Einstein statistics, and the structure is frozen at every temperature. Anharmonicity, the long free paths of sound waves, any electrons' heat and a film's interfaces are left out.", "known_error": "It failed its check, and can read far too low. For 17 films of silicon nitride, silicon and carbon at room temperature, it gave a median 0.7 of the measured value, and 0.4 to 1.0 for eight in ten. It told them apart no better than one constant does. Hydrogenated silicon came out at a third of the measured value, and a bulk diamond-like carbon at under a tenth. Three carbon films read 0.8 to 1.5 at room temperature, and 0.4 to 0.9 at 100 K.", "cautions": ["Some of these results are doubtful; see the notes after them."], "at_300_k_w_per_m_k": 0.756, "along_x_y_and_z_at_300_k_w_per_m_k": [0.782, 0.736, 0.75], "by_temperature_w_per_m_k": {"100 K": 0.375, "150 K": 0.54, "200 K": 0.645, "250 K": 0.712, "300 K": 0.756, "400 K": 0.807, "500 K": 0.834, "600 K": 0.85}, "notes_on_the_results": {"cautions": ["In this cell, halving or doubling the Gaussian changes the value at 100 K by 12%."]}}, "notes_on_the_results": {"remarks": ["At this density 3 of the 6 melts ended with a large hole, or with no network that runs through the cell in all three directions, and are left out.", "The cells that count have small voids, as 4% of their volume lies over 2.5 Å from any atom."]}, "run_times": ["r²SCAN+rVV10 relaxation, perturbation theory and Allen–Feldman sums in our DFT code (102 atoms): 551 s on 16 vCPUs (AMD EPYC)."]}